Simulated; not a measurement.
{"formula": "TiVMn", "space_group": "Imma", "property": "Bader charges", "method": {"name": "r²SCAN, with Bader's analysis of the density", "program": "our DFT code", "known_error": "In our tests on over 100 crystals, our DFT code's and VASP's mean charges of an element differed by 0.01 e in the median, and by about 0.3 e at most, in perchlorates, where our DFT code's match a calculation with all the electrons."}, "notes": ["A Bader charge is not an oxidation state: in a salt it's usually smaller, and in an alloy it also counts how the atoms share the space.", "Our own script averages the atoms' charges, and gives any maximum of the density on a bond between two like atoms of a non-metal or metalloid to those atoms.", "Electrons between the atoms, as in an electride, count as an atom's unless the density has a maximum there.", "The remaining notes are on the crystal's structure and ground state.", "r²SCAN can give a metal moments that are too large, or that the real one lacks, and can choose the wrong order."], "values": {"mean_charges_e": {"Ti": 1.17, "V": -0.07, "Mn": -1.1}, "mean_basin_volumes_Å3": {"Ti": 11.6, "V": 14.3, "Mn": 17.2}}, "structure": {"cell": {"a": 5.109, "b": 4.936, "c": 6.844}, "sites": [["Ti", "4e", 0, 0.25, 0.6224], ["V", "4a", 0, 0, 0], ["Mn", "4c", 0.25, 0.25, 0.25]], "relaxed_in": "r²SCAN", "starting_structure": "a calculated one from the Alexandria database"}, "ground_state": {"method": "r²SCAN", "program": "our DFT code", "energy_above_hull_meV_per_atom": 12, "magnetic_order": "ferrimagnetic"}, "run_times": {"this_property": ["Our DFT code, r²SCAN single point with Bader charges (6 atoms, 10×10×10 k-mesh, spin-polarised): 77 s on 4 vCPUs (AMD EPYC)."]}}